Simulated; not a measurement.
{"formula": "Ni2Rh2Zn", "space_group": "C2/m", "property": "plasma frequency and Fermi velocity", "method": {"name": "r²SCAN", "program": "The DFT code and BoltzTraP2 26.3.1", "known_error": "In our tests on 28 metals, its plasma frequencies missed the measured ones by 13% in the median and were mostly too high, most of all in the magnets Fe and FeSn, at 1.7 and 2.6 times the measured."}, "notes": ["BoltzTraP2 interpolated the bands from 814 irreducible k-points. The sums over the Fermi surface are at 300 K, without spin–orbit coupling. The plasma frequency is Drude's, unscreened. All electrons are taken to have one mean free path λ, which isn't calculated. Correlations that make electrons heavier are left out.", "These are the figures of the magnetic order that is given, and can change much with that order.", "The remaining notes are on the crystal's structure and ground state.", "r²SCAN can give a metal moments that are too large, or that the real one lacks, and can choose the wrong order."], "values": {"plasma_frequency_eV": 3.97, "rms_fermi_velocity_1e5_m_per_s": 3.08, "resistivity_times_mean_free_path_1e-16_ohm_m2": 12.3, "lowest_plasma_frequency_eV": 3.11, "highest_plasma_frequency_eV": 4.82, "resistivity_times_mean_free_path_along_best_axis_1e-16_ohm_m2": 9.8, "resistivity_times_mean_free_path_along_worst_axis_1e-16_ohm_m2": 16.2, "spin_polarisation_of_current_percent": 47}, "structure": {"cell": {"a": 8.098, "b": 3.687, "c": 5.784, "beta": 133.79}, "sites": [["Ni", "4i", 0.1976, 0, 0.5965], ["Rh", "4i", 0.405, 0, 0.2064], ["Zn", "2a", 0, 0, 0]], "relaxed_in": "r²SCAN", "starting_structure": "a calculated one from the Alexandria database"}, "ground_state": {"method": "r²SCAN", "program": "dft", "energy_above_hull_meV_per_atom": 66, "magnetic_order": "ferromagnetic"}, "notes_on_the_results": {"notes": ["The plasma frequency is 4.82 eV at 3° from a, 3.81 along b and 3.11 at 3° from the normal to the ab plane, with a root mean square of 3.97.", "The resistivity times λ is 9.80 × 10⁻¹⁶ Ω m² at 3° from a, 12.6 along b and 16.2 at 3° from the normal to the ab plane, with a harmonic mean of 12.3.", "The mean plasma frequency is 3.41 eV for the majority spin and 2.04 eV for the minority spin, which add in squares. In these sums the two spins have 0.28 and 0.52 states per eV and atom, with root-mean-square velocities of 4.48 and 1.96 × 10⁵ m/s. With one relaxation time, the current's spin polarisation is 47%, in favour of the majority spin."]}, "run_times": {"this_property": ["r²SCAN single point with band energies, 3 runs (5 atoms, 1,296 k-points, spin-polarised): from 16 s (bands at 320 k-points) to 20 s (bands at 814 k-points) on 16 vCPUs (AMD EPYC), summing to 55 s.", "BoltzTraP2, band interpolation and Boltzmann transport, 2 runs (5 atoms, 11 bands): 17 s (814 irreducible k-points) and 20 s (328 irreducible k-points) on 4 vCPUs (AMD EPYC).", "Together these used 17 vCPU-minutes."]}}